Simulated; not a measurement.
{"fragment": "RhCl3", "formula": "RhCl3", "covered_by": "C2H5*, 5 in the cell, or 5.0 a nm²", "face": "Rh(111)", "about": "Part of a network of reactions for the thermal atomic layer deposition of Rh on itself. The slab was cut from the crystal at rev-vdW-DF2's lattice (a = 3.811 Å), and is 6.6 Å thick, with its lowest 50% of atoms held. In rev-vdW-DF2's tests of this slab with Cl, CO and an adatom, a finer k-mesh than the energies' moved an energy of adsorption by up to 0.01 eV (0.6%), a wider cell (where the site was the same) by 0.04 eV (2.1%), and more held layers by 0.06 eV (3.0%), where the percentages are of those energies' mean size. The clean slab has no moment in rev-vdW-DF2, but r²SCAN+rVV10 has a magnetic state that is 3 meV an atom lower, which isn't used.", "method": "Plane-wave PAW DFT in our DFT code. rev-vdW-DF2 made the structures and vibrations, from starts that learned potentials proposed, and r²SCAN+rVV10, optB88-vdW and RPBE are single points on those structures. optB88-vdW is close kin to rev-vdW-DF2, so their agreement shows little. RPBE has no dispersion, so it binds large fragments too weakly, to the slab and to each other. A star marks what is adsorbed. Energies are electronic, with no zero-point energy unless they say so. PET-MAD ran with D3 dispersion. The slab is Rh64, with its lowest 32 atoms held, in a cell of 1.01 nm² by 25 Å, with a dipole correction. Its k-mesh is 2×2 shifted for structures and 3×3 shifted for energies, which are extrapolated from a Gaussian smearing of 0.2 eV. Each energy had a search for lower electronic states. rev-vdW-DF2's also tested for a magnet, and the other methods have spin only where it found one. In a bond or a structure the slab's atoms are marked (s) and the layer's (l), and z is from the slab's highest atom under the layer alone. Atoms count as bonded within 1.22 times the sum of their covalent radii plus 0.1 Å, and hollows of different stacking aren't told apart. Wavenumbers are with the slab held still, so by the reduced mass the stretch of a bond to one of its atoms is too low, by up to about half where that atom is much the lighter. The layer is held still too, so the stretch of a heavy atom's bond to one of its light atoms can be several times too low. The layer's copies are spectators, and whatever the equation names is added to them. Every structure has that same count, which stay whole on the slab but are arranged anew, and its energy is taken against the layer alone, as its own search arranged it, which needn't be the lowest way. What is added can squeeze the spectators into the rest of a small cell, which can cost more than on a wide face at this coverage. Only a metal atom that is added, bare or in a complex, may bond to spectators, and not if one of its ligands is their like. Any other bond to one counts as another species, and so as another step. Whether such a layer would form, or last at a process's temperature, isn't tested here.", "the_layer_alone_in_rev-vdW-DF2": {"copies_by_their_bonds": {"C to 1 Rh": 5}}, "known_errors": ["Against 9 binding energies of H, O and small molecules on Ru, Rh and Ir, derived from measurements, the mean absolute error was 0.33 eV (29% of the mean size) in rev-vdW-DF2, 0.49 (43%) in r²SCAN+rVV10, 0.33 (29%) in optB88-vdW and 0.29 (25%) in RPBE. In rev-vdW-DF2, all of them were too strong. RPBE's error is mostly that of NH₃ and two alkanes, which it binds too weakly or not at all. In rev-vdW-DF2, 7 differences between them of over 0.2 eV (0.61 on average) were 25% off, and 100% had the right sign. So rev-vdW-DF2 missed our pass mark (0.2 eV and 25%, with differences under 50% off and 85% right in sign). Trends between faces are barely tested. No measured case had a halogen, a precursor or a large ligand, or was on Mo or a compound.", "In all 26 whole reactions that were checked against tabulated enthalpies (of metal halides, carbonyls and RuO₄), all four methods put the way from the gaseous precursor to the film too far uphill, by a mean 1.6 to 1.9 eV a molecule (47% to 57% of the mean size). Their spread doesn't show this error, and how it's shared among the steps is unknown.", "That check is of clean faces. Among spectators only two values were checked, water's binding among O on Ru and CO's barrier to burning among O on Rh (with 0.44 of a layer, against the measured 0.5), and the mean absolute error was 0.18 eV (20% of the mean size) in rev-vdW-DF2, 0.33 (37%) in r²SCAN+rVV10, 0.18 (21%) in optB88-vdW and 0.27 (30%) in RPBE. These are too few for a pass.", "A lower arrangement may exist. A fragment that is no step's reactant has seldom had such a start.", "Of 161 random states and tops on covered faces, a search twice as long from another seed found one lower by over 0.1 eV for 29 (18%), by 1.12 eV at most, and only a higher one for 25. It found one for 1 of the 2 that had none.", "In 14 random cases with no spin in the narrower cells, VASP's r²SCAN+rVV10 gave the saddles' heights over their two ends within 0.008 eV of this program's on average (1.0% of their mean size), and 0.04 eV at worst."], "search": "The learned potential PET-MAD relaxed 56 starts, and then 48 changes to the lowest. The starts brought the free molecule down onto the layer or into a hole in it, or took its poses from the clean face, so a lower form may lie behind a barrier. Some were set aside, as it broke up (6 starts); a spectator rose out of contact with the slab (5 starts); a spectator broke up (2 starts). Another learned potential relaxed the lowest again. DFT relaxed 6 of the proposed structures. The given state is from one that was taken from the path of a step.", "reaction": "RhCl3(g) → RhCl3*", "its_energy_eV": {"covered": {"rev-vdW-DF2": -3.81, "r²SCAN+rVV10": -4.18, "optB88-vdW": -3.7, "RPBE": -1.39, "range": "2.79 eV, 85% of their mean size (0.48 eV without RPBE)", "signs": "agree"}, "clean": {"rev-vdW-DF2": -4.92, "r²SCAN+rVV10": -5.32, "optB88-vdW": -4.88, "RPBE": -3.1}}, "rise_from_the_clean_face_eV": {"rev-vdW-DF2": 1.11, "r²SCAN+rVV10": 1.14, "optB88-vdW": 1.19, "RPBE": 1.7, "range": "0.59 eV, 46% of their mean size (0.08 eV without RPBE)", "signs": "agree"}, "entrance": "PET-MAD pressed the molecule through the layer onto the slab and lifted it off in several ways, and DFT relaxed only the highest point of the lowest one or two, with the height of its centre held and springs that keep its bonds from stretching far, which can raise it. A point whose layer then moved by over 0.8 Å is passed over, so the easiest way in may be lower. It lay 5.3 Å from the slab, and at -0.70 eV against the free molecule in rev-vdW-DF2. So no clear barrier over the gas was seen, but the potential may hide one further in. The layer moved by up to 0.3 Å in that relaxation, so a point further in may lie higher.", "in_rev-vdW-DF2": {"bonded": "Rh to 3 Rh; Cl to 2 Rh; Cl to 1 Rh", "bonded_on_the_clean_face": "Rh to 3 Rh; Cl to 1 Rh (×3)", "bonds_to_the_slab_Å": {"Rh1–Rh(s)": [2.5, 2.67, 2.77], "Cl3–Rh(s)": [2.42, 2.49], "Cl4–Rh(s)": [2.35]}, "own_bonds_Å": {"Rh1–Cl2": 2.32, "Rh1–Cl3": 2.43, "Rh1–Cl4": 2.32}, "bader_charge_e": -0.78, "bader_charges_e": {"Rh1": 0.44, "Cl2": -0.48, "Cl3": -0.37, "Cl4": -0.36}, "work_function_eV": {"the_layer_alone": 4.33, "with_it": 5.24}, "wavenumbers_cm-1": "59 64 95 100 124 136 148 185 229 242 278 316", "to_the_nearest_spectators_Å": ["Rh1–H(l) 2.28", "Cl4–H(l) 2.49", "Cl3–H(l) 2.57"], "structure_Å": "Rh1 0.00 0.00 1.96; Cl2 0.13 -0.19 4.27; Cl3 -1.07 -2.18 1.85; Cl4 0.12 2.31 2.17; Rh(s) 0.26 -1.78 -0.13; Rh(s) -1.19 0.53 -0.17; Rh(s) 1.53 0.52 -0.16; Rh(s) -2.50 -1.80 -0.15; Rh(s) 0.21 2.85 -0.11; H(l) 1.86 -1.29 2.20; H(l) 2.40 2.16 3.15; H(l) -2.86 -3.54 3.09"}, "doubts": ["Some of these results are doubtful; see the notes after them."], "notes_on_the_results": {"doubts": ["In rev-vdW-DF2 4 of 6 starts of RhCl3* didn't stay as they were. The lowest of those bonded to a spectator, or changed or pushed off one, 0.58 eV below the given state, which may be short-lived.", "On PET-MAD 6 of 56 starts of RhCl3* broke up, so it may split where it reaches the slab, as most of those starts put it in a ready hole in the layer. Its state is only the lowest that stayed whole.", "In rev-vdW-DF2 2 of 5 starts of RhCl3* on the clean face didn't stay as they were. The lowest of those became RhCl2* + Cl*, 0.22 eV below the given state, which may be short-lived.", "On PET-MAD 87 of 112 starts of RhCl3* on the clean face broke up, so it may split as it lands. Its state is only the lowest that stayed whole."]}, "run_times": ["a search for a fragment's layers with the learned potential PET-MAD (141 atoms): 3,380 s on 16 vCPUs (AMD EPYC).", "anneals by molecular dynamics, and relaxations with a learned potential, and not DFT (99 atoms): 88 s on one shared H100.", "relaxations with a learned potential, and not DFT, 2 runs (99 to 103 atoms): 1 to 2 s each on one shared H100.", "rev-vdW-DF2 relaxation of a slab in our DFT code, 10 runs (99 to 103 atoms): 61 to 759 s each on 16 vCPUs (AMD EPYC, Intel Xeon).", "rev-vdW-DF2 single point on a slab in our DFT code, with a search for lower electronic states, 6 runs (99 to 103 atoms): 55 to 464 s each on 16 vCPUs (AMD EPYC, Intel Xeon).", "a search for a fragment's poses with the learned potential PET-MAD (68 atoms): 788 s on 16 vCPUs (AMD EPYC).", "a search for a fragment's poses among spectators with the learned potential PET-MAD (103 atoms): 1,123 s on 16 vCPUs (AMD EPYC).", "r²SCAN+rVV10 single point on a slab in our DFT code, with a search for lower electronic states, 4 runs (99 to 103 atoms): 128 to 534 s each on 16 vCPUs (AMD EPYC, Intel Xeon).", "optB88-vdW single point on a slab in our DFT code, with a search for lower electronic states, 3 runs (99 to 103 atoms): 48 to 154 s each on 16 vCPUs (AMD EPYC, Intel Xeon).", "RPBE single point on a slab in our DFT code, with a search for lower electronic states, 3 runs (99 to 103 atoms): 36 to 119 s each on 16 vCPUs (AMD EPYC, Intel Xeon).", "rev-vdW-DF2 force constants of an adsorbate by finite differences in our DFT code (103 atoms): 431 s on 16 vCPUs (Intel Xeon).", "rev-vdW-DF2 relaxation with a molecule's height held in our DFT code, with the learned potential PET-MAD choosing the steps (103 atoms): 244 s on 16 vCPUs (AMD EPYC).", "rev-vdW-DF2 single point on a slab in our DFT code, with a search for lower electronic states (103 atoms): 258 s on 32 vCPUs (AMD EPYC).", "optB88-vdW single point on a slab in our DFT code, with a search for lower electronic states (103 atoms): 320 s on 32 vCPUs (Intel Xeon).", "RPBE single point on a slab in our DFT code, with a search for lower electronic states (103 atoms): 414 s on 32 vCPUs (Intel Xeon)."]}